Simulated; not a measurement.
{"material": "amorphous SiO₂/largely crystalline HfO₂ with an oxide layer of 75% Gd and 25% Th", "family": "dipole layers between amorphous silica and largely crystalline hafnia", "design": {"dopant": "Gd", "codopant": "Th", "share": 25}, "added_cations_1e14_per_cm2": {"Gd": 5.44, "Th": 1.81}, "method": "Learned potentials made this structure. NEP89 quenched the two films, and PET-MAD relaxed them, and then, with every mass set to 25 u, melted the middle of the stack at 5000 K, held it at 3200 K for 4.5 ps, cooled it to 1400 K in 9 ps and then to 100 K, and relaxed it. r²SCAN in VASP at 420 eV (PAW, Γ point, dipole correction) then relaxed it for up to 12 steps, towards 0.12 eV/Å. Atoms tagged 0 stayed where the potentials put them, and those tagged 2 moved as one body. A threshold shift is the vacuum step of a blank, which is the same stack with a layer of HfO₂, less this stack's. The learned potential is poor for open 4f shells, so it melted Y in place of Gd, and only the DFT relaxation tells the two apart. There Gd is trivalent, with its 4f electrons held in the core, so their levels are left out of the gap. Our DFT code has no PAW file of Eu, Gd or Yb with 4f in the core, so VASP calculated these cells. The undoped ones are our DFT code's.", "check_against_measurements": "This method missed its check: for six elements, differences between mean shifts were 0.32 V off, where 0.25 was allowed and predicting no change gives 0.44. That supports a large change's direction, and not its size. The other quantities are unchecked. Measured with Gd alone, in other stacks: about −0.35 V from a cap of unknown dose, though +0.11 V without the gate's silicon overlayer (Caraveo-Frescas et al., Applied Physics Letters, 2012). No measured shift was compared for Th.", "limits": "There is no silicon channel, gate metal or fixed charge, and the layer was put at the interface by hand. The potentials have no explicit long-range electrostatics. PET-MAD's energies favour large dipoles more than r²SCAN's do, so it probably exaggerates differences between layers. The slab's free faces can set its gap. The melt's height is fixed by an assumed volume for each oxide, which the added thickness mostly repeats.", "note": "This is one small glass. Its step scatters from glass to glass by 0.6 to 1.2 V, depending on the layer, so only the mean of many is a prediction. A state's shares are of its weight inside VASP's PAW spheres, and another division would give other shares.", "zero_of_the_shifts": "The blank only adds HfO₂ to HfO₂, which should shift nothing, yet its vacuum step lies 0.26 ± 0.05 V from that of the stack with no layer, for an unknown cause. So the zero of these shifts is unsure by about that much, and those from the blank were mostly more negative than the measured ones.", "threshold_shift_of_all_cells_V": {"mean": -0.355, "standard_error": 0.073, "cells": 128, "mean_from_the_stack_with_no_layer": -0.09}, "r2SCAN": {"vacuum_step_hafnia_less_silica_eV": -1.307, "slab_gap_eV": 4.329, "highest_filled_state_shares": {"O": 0.87, "Si": 0.0, "Hf": 0.01, "Gd": 0.06, "Th": 0.05}, "lowest_empty_state_shares": {"O": 0.14, "Si": 0.0, "Hf": 0.86, "Gd": 0.0, "Th": 0.0}, "threshold_shift_V": -0.333, "largest_force_left_eV_per_angstrom": 0.177, "dopants": {"Gd": {"effective_coordination_number": 5.17, "oxygen_bond_angstrom": 2.297, "share_of_its_oxygens_on_Si": 0.62, "share_of_its_oxygens_on_Hf": 0.35}, "Th": {"effective_coordination_number": 4.7, "oxygen_bond_angstrom": 2.273, "share_of_its_oxygens_on_Si": 0.6, "share_of_its_oxygens_on_Hf": 0.4}}, "Si_O_Si_bridges": 39, "oxygens_on_one_Si": 18, "O_O_bonds": 0}, "HSE06_on_that_structure": {"slab_gap_eV": 5.407}, "structure_from_the_learned_potentials": {"cell_angstrom": [10.5, 10.5, 29.0], "elements": "O O Si O Si O Si O O O O Si O Si O O Si O O O O O O Si O O O O Si O O O Si Si Si O O Si O O Si O Si O O Si Si O O Si O Si Si O Si Si O O O O O O O O O O O Si O O Si Si O O Hf Hf O O O Hf Hf O O O O Hf Hf O Hf O Hf Hf O O O O O O O Hf Hf O O O O O O O O O Hf Hf O O O Hf Hf O O Hf O Hf O O O O Hf O Hf Hf O Hf Hf O O O O O Hf O Hf O O O Gd O Th O O Gd O O O O O Gd O Th O O Gd O Gd Gd O", "tags": "000011001110110101010000001100001000010110110011101011110100011001001010111221221112122122212111212211112111122112121222212221112221122212121221111111111111111111111", "positions_angstrom": [[2.664, 7.051, 7.464], [5.564, 3.476, 7.936], [6.219, 0.589, 6.966], [2.446, 10.055, 8.876], [4.581, 4.189, 11.793], [5.219, 8.555, 11.371], [6.163, 3.412, 6.435], [1.375, 8.033, 5.432], [4.639, 1.585, 14.319], [6.551, 6.654, 9.961], [5.579, 9.542, 14.15], [8.824, 4.387, 7.253], [4.696, 5.852, 11.716], [9.623, 6.452, 14.677], [7.292, 1.156, 8.078], [0.852, 9.322, 15.214], [5.41, 6.345, 5.942], [3.914, 7.244, 9.748], [6.736, 7.254, 5.632], [9.635, 0.004, 9.234], [0.376, 8.959, 7.683], [8.032, 5.595, 7.933], [9.531, 3.603, 8.494], [0.558, 3.048, 8.516], [3.46, 4.846, 8.514], [6.916, 9.828, 6.231], [5.719, 3.8, 12.842], [8.388, 1.64, 10.734], [0.179, 8.973, 6.085], [4.008, 6.889, 5.248], [3.392, 2.081, 8.536], [5.607, 4.732, 5.618], [1.912, 2.626, 11.414], [7.649, 8.38, 6.423], [3.836, 6.4, 8.391], [9.908, 4.815, 6.113], [5.872, 1.86, 5.969], [5.765, 0.606, 13.756], [5.21, 6.528, 7.54], [0.837, 9.056, 10.522], [6.599, 9.546, 11.459], [7.77, 8.082, 8.034], [5.207, 7.034, 10.739], [9.143, 6.947, 10.059], [9.162, 8.438, 5.786], [3.307, 0.58, 7.914], [7.93, 6.811, 9.037], [7.041, 9.993, 9.962], [0.782, 2.437, 12.579], [0.934, 4.253, 6.007], [2.95, 3.8, 12.131], [4.21, 3.451, 8.8], [8.102, 0.634, 9.462], [1.878, 7.977, 13.025], [0.593, 9.735, 9.068], [9.798, 9.533, 14.703], [0.987, 2.714, 5.386], [4.735, 3.509, 10.335], [1.383, 4.032, 7.537], [1.86, 5.415, 5.374], [4.829, 0.07, 7.662], [1.165, 3.084, 10.02], [10.222, 4.982, 18.03], [2.594, 0.757, 6.458], [7.766, 3.491, 6.454], [1.661, 3.87, 15.041], [0.278, 0.039, 5.578], [2.464, 6.873, 5.844], [0.348, 6.433, 15.825], [0.528, 1.597, 7.767], [2.173, 8.994, 14.272], [1.073, 1.298, 6.237], [4.693, 4.943, 18.059], [9.132, 10.294, 15.927], [8.958, 4.858, 19.603], [2.332, 8.561, 23.332], [0.862, 8.564, 21.938], [9.668, 1.65, 17.742], [8.833, 8.572, 21.731], [2.334, 1.559, 23.331], [5.86, 6.741, 18.308], [5.973, 0.416, 12.122], [9.227, 8.048, 14.386], [1.187, 10.312, 23.752], [7.278, 5.397, 18.543], [2.333, 5.057, 23.329], [10.25, 3.31, 22.216], [2.342, 3.303, 19.135], [7.587, 5.063, 23.316], [3.631, 6.81, 23.701], [4.996, 6.812, 22.226], [3.35, 1.641, 19.637], [3.63, 10.31, 23.707], [7.553, 10.406, 19.97], [2.589, 10.347, 13.505], [1.622, 1.427, 16.332], [8.833, 1.562, 21.734], [4.601, 8.695, 17.96], [0.865, 5.06, 21.933], [4.994, 10.311, 22.228], [3.361, 4.954, 19.616], [3.249, 8.37, 15.289], [6.343, 10.254, 16.593], [4.787, 1.598, 18.281], [3.579, 8.565, 21.746], [9.778, 6.823, 19.968], [1.879, 8.432, 17.857], [7.572, 3.288, 19.798], [4.657, 6.849, 19.997], [6.108, 8.563, 21.932], [4.997, 3.31, 22.225], [7.916, 1.414, 16.223], [10.052, 3.224, 20.146], [6.111, 1.56, 21.939], [9.27, 2.545, 15.1], [10.252, 6.812, 22.214], [3.177, 8.614, 19.409], [8.884, 6.815, 23.684], [6.44, 10.309, 23.75], [7.586, 8.563, 23.317], [8.836, 5.064, 21.731], [0.515, 6.91, 17.972], [1.186, 3.312, 23.752], [8.882, 10.314, 23.694], [3.583, 1.558, 21.745], [4.644, 10.213, 20.122], [5.139, 8.748, 15.873], [7.242, 1.5, 18.174], [7.588, 1.56, 23.322], [10.248, 10.314, 22.219], [3.631, 3.307, 23.701], [6.043, 10.316, 18.623], [8.787, 1.585, 19.612], [6.111, 5.063, 21.931], [6.441, 3.315, 23.747], [1.189, 6.809, 23.747], [4.77, 3.36, 20.156], [8.881, 3.313, 23.687], [8.788, 8.745, 19.653], [3.582, 5.058, 21.745], [6.069, 3.302, 18.448], [0.864, 1.563, 21.936], [6.442, 6.813, 23.745], [10.062, 10.351, 19.996], [2.843, 9.653, 11.39], [7.795, 8.734, 12.098], [6.101, 4.832, 14.902], [9.814, 10.346, 13.294], [7.031, 8.305, 18.784], [2.058, 5.743, 14.174], [10.348, 6.072, 13.258], [6.644, 3.237, 16.444], [2.714, 1.265, 11.219], [2.088, 6.494, 19.328], [7.234, 1.211, 14.233], [9.772, 7.896, 11.872], [8.276, 5.626, 14.927], [9.063, 1.925, 12.863], [9.784, 8.474, 17.926], [5.937, 6.981, 16.266], [0.353, 3.244, 16.634], [2.261, 0.014, 19.239], [2.53, 1.934, 14.438], [0.698, 10.339, 17.538], [4.127, 5.43, 14.619]]}, "structure_after_r2SCAN": {"cell_angstrom": [10.5, 10.5, 29.0], "elements": "O O Si O Si O Si O O O O Si O Si O O Si O O O O O O Si O O O O Si O O O Si Si Si O O Si O O Si O Si O O Si Si O O Si O Si Si O Si Si O O O O O O O O O O O Si O O Si Si O O Hf Hf O O O Hf Hf O O O O Hf Hf O Hf O Hf Hf O O O O O O O Hf Hf O O O O O O O O O Hf Hf O O O Hf Hf O O Hf O Hf O O O O Hf O Hf Hf O Hf Hf O O O O O Hf O Hf O O O Gd O Th O O Gd O O O O O Gd O Th O O Gd O Gd Gd O", "tags": "000011001110110101010000001100001000010110110011101011110100011001001010111221221112122122212111212211112111122112121222212221112221122212121221111111111111111111111", "positions_angstrom": [[2.664, 7.051, 7.464], [5.564, 3.476, 7.936], [6.219, 0.589, 6.966], [2.446, 10.055, 8.876], [4.548, 4.124, 11.802], [5.231, 8.472, 11.343], [6.163, 3.412, 6.435], [1.375, 8.033, 5.432], [4.551, 1.495, 14.236], [6.534, 6.601, 9.924], [5.291, 9.395, 14.023], [8.824, 4.387, 7.253], [4.716, 5.78, 11.721], [9.481, 6.23, 14.549], [7.292, 1.156, 8.078], [0.69, 9.058, 15.161], [5.41, 6.345, 5.942], [3.892, 7.196, 9.772], [6.736, 7.254, 5.632], [9.628, -0.005, 9.226], [0.376, 8.959, 7.683], [8.032, 5.595, 7.933], [9.531, 3.603, 8.494], [0.558, 3.048, 8.516], [3.46, 4.846, 8.514], [6.916, 9.828, 6.231], [5.737, 3.651, 12.762], [8.333, 1.587, 10.725], [0.179, 8.973, 6.085], [4.008, 6.889, 5.248], [3.392, 2.081, 8.536], [5.607, 4.732, 5.618], [1.876, 2.568, 11.419], [7.649, 8.38, 6.423], [3.836, 6.4, 8.391], [9.908, 4.815, 6.113], [5.872, 1.86, 5.969], [5.619, 0.454, 13.672], [5.21, 6.528, 7.54], [0.843, 9.028, 10.49], [6.576, 9.492, 11.396], [7.77, 8.082, 8.034], [5.206, 6.956, 10.735], [9.13, 6.908, 10.032], [9.162, 8.438, 5.786], [3.307, 0.58, 7.914], [7.915, 6.798, 9.024], [7.013, 9.95, 9.903], [0.727, 2.358, 12.563], [0.934, 4.253, 6.007], [2.9, 3.763, 12.112], [4.21, 3.451, 8.8], [8.086, 0.6, 9.446], [1.646, 7.819, 12.891], [0.592, 9.735, 9.061], [9.65, 9.316, 14.612], [0.987, 2.714, 5.386], [4.698, 3.476, 10.333], [1.383, 4.032, 7.537], [1.86, 5.415, 5.374], [4.829, 0.07, 7.662], [1.168, 3.042, 10.014], [9.872, 4.723, 17.887], [2.594, 0.757, 6.458], [7.766, 3.491, 6.454], [1.534, 3.679, 15.092], [0.278, 0.039, 5.578], [2.464, 6.873, 5.844], [0.151, 6.213, 15.738], [0.528, 1.597, 7.767], [1.987, 8.746, 14.186], [1.073, 1.298, 6.237], [4.397, 4.626, 17.864], [8.938, 10.053, 15.82], [8.609, 4.559, 19.429], [1.966, 8.237, 23.128], [0.495, 8.24, 21.734], [9.379, 1.372, 17.626], [8.466, 8.248, 21.527], [1.968, 1.235, 23.127], [5.539, 6.43, 18.124], [5.849, 0.324, 12.04], [9.087, 7.832, 14.27], [0.82, 9.988, 23.548], [6.939, 5.094, 18.392], [1.967, 4.733, 23.125], [9.883, 2.986, 22.012], [2.034, 2.983, 18.838], [7.22, 4.739, 23.112], [3.265, 6.486, 23.497], [4.63, 6.488, 22.022], [3.044, 1.33, 19.413], [3.264, 9.986, 23.503], [7.241, 10.076, 19.787], [2.483, 10.126, 13.524], [1.491, 1.126, 16.32], [8.466, 1.238, 21.53], [4.306, 8.39, 17.749], [0.498, 4.736, 21.729], [4.628, 9.987, 22.024], [3.052, 4.628, 19.405], [3.058, 7.976, 15.115], [6.134, 9.91, 16.455], [4.488, 1.27, 18.075], [3.212, 8.241, 21.542], [9.442, 6.512, 19.813], [1.592, 8.108, 17.765], [7.238, 2.976, 19.624], [4.311, 6.532, 19.798], [5.742, 8.238, 21.728], [4.631, 2.986, 22.021], [7.742, 1.171, 16.14], [9.705, 2.921, 19.957], [5.744, 1.236, 21.735], [9.117, 2.323, 15.071], [9.885, 6.488, 22.01], [2.908, 8.311, 19.246], [8.517, 6.491, 23.48], [6.074, 9.985, 23.546], [7.219, 8.239, 23.113], [8.47, 4.739, 21.527], [0.202, 6.608, 17.828], [0.82, 2.988, 23.548], [8.515, 9.99, 23.49], [3.216, 1.234, 21.541], [4.341, 9.893, 19.927], [4.933, 8.462, 15.704], [6.933, 1.18, 18.037], [7.222, 1.236, 23.118], [9.882, 9.99, 22.015], [3.264, 2.983, 23.497], [5.754, 9.994, 18.446], [8.458, 1.271, 19.447], [5.744, 4.739, 21.727], [6.075, 2.991, 23.543], [0.822, 6.485, 23.543], [4.418, 3.02, 19.958], [8.515, 2.989, 23.483], [8.46, 8.417, 19.469], [3.216, 4.733, 21.541], [5.766, 2.973, 18.271], [0.498, 1.238, 21.732], [6.076, 6.489, 23.541], [9.73, 10.03, 19.817], [2.858, 9.568, 11.368], [7.788, 8.737, 12.059], [6.002, 4.591, 14.83], [9.781, 10.187, 13.248], [6.695, 7.961, 18.664], [1.945, 5.521, 14.099], [10.231, 5.858, 13.153], [6.467, 2.937, 16.346], [2.7, 1.21, 11.276], [1.761, 6.093, 19.128], [7.117, 0.954, 14.165], [9.818, 7.818, 11.842], [8.142, 5.391, 14.787], [8.989, 1.784, 12.865], [9.459, 8.145, 17.761], [5.734, 6.707, 16.104], [0.254, 2.972, 16.695], [1.973, -0.312, 19.142], [2.405, 1.739, 14.417], [0.402, 10.033, 17.459], [4.015, 5.118, 14.429]]}, "run_times": ["melt and quench of 2 cells with the learned potential PET-MAD, 64 runs (165 atoms): 2,091 to 6,829 s each on 4 vCPUs (AMD EPYC, Intel Xeon).", "r²SCAN relaxation in VASP, 128 runs (165 atoms): 1,042 to 4,880 s each on 16 vCPUs (AMD EPYC, Intel Xeon).", "HSE06 single point in VASP, 4 runs (165 atoms): 1,781 to 2,546 s each on 16 vCPUs (AMD EPYC)."]}